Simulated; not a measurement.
{"formula": "SrHgZnF6", "space_group": "P-31c", "property": "effective masses", "method": {"name": "r²SCAN without spin–orbit coupling or phonons, as the bare bands' conductivity masses, averaged over each edge's carriers at 300 K", "program": "The DFT code and BoltzTraP2 26.3.1", "known_error": "We have no test on bands as narrow as its holes', whose masses depend strongly on the functional, and whose real carriers often hop as small polarons, while in our tests the electrons' masses of 12 semiconductors were 8% off HSE06's."}, "notes": ["A carrier's mass is the harmonic mean over directions.", "The distance to the next band is the least at one k-point, among the states within 0.1 eV of the edge.", "Spin–orbit coupling on its heavy atoms can change the masses markedly.", "Coordinates of k are in the reciprocal axes of the conventional cell.", "The remaining notes are on the crystal's structure and ground state.", "The gap of a halide in r²SCAN is typically 25 to 35% too narrow, by our tests."], "structure": {"cell": {"a": 5.681, "c": 10.123}, "sites": [["Sr", "2b", 0, 0, 0], ["Hg", "2c", "1/3", "2/3", 0.25], ["Zn", "2d", "2/3", "1/3", 0.25], ["F", "12i", 0.0364, 0.3687, 0.6382]], "relaxed_in": "r²SCAN", "starting_structure": "a calculated one from the Alexandria database"}, "values": {"electron_mass_mₑ": 0.68, "electron_masses_by_direction_mₑ": {"in the ab plane": 0.64, "along c": 0.79}, "electron_density_of_states_mass_mₑ": 0.67, "effective_density_of_conduction_states_at_300_K_per_cm3": 1.4e+19, "conduction_bottom_at": "Γ", "distance_to_the_next_conduction_band_eV": 0.66, "hole_mass_mₑ": 7.4, "hole_masses_by_direction_mₑ": {"in the ab plane": 5.5, "along c": 23}, "hole_density_of_states_mass_mₑ": 10, "effective_density_of_valence_states_at_300_K_per_cm3": 8.5e+20, "valence_top_at": "near k = (0.66, −0.33, 0.25)", "distance_to_the_next_valence_band_eV": 0.0}, "ground_state": {"method": "r²SCAN", "program": "dft", "energy_above_hull_meV_per_atom": 54, "magnetic_order": "none"}, "run_times": {"this_property": ["r²SCAN single point with band energies, 2 runs (18 atoms, 48 k-points): 13 s (bands at 35 k-points) and 14 s (bands at 1 k-point) on 4 vCPUs (Intel Xeon).", "r²SCAN single point with band energies, 4 runs (18 atoms, 48 k-points): from 21 s (bands at 164 k-points) to 91 s (bands at 320 k-points) on 16 vCPUs (Intel Xeon), summing to 2.6 min.", "BoltzTraP2, band interpolation and Boltzmann transport (18 atoms, 10 bands, 237 irreducible k-points): 8 s on 4 vCPUs (AMD EPYC).", "Together these used 44 vCPU-minutes."]}}